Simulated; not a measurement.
{"fragment": "Hf(HBr)NBr3", "formula": "HfHNBr4", "face": "HfN(100)", "about": "Part of a network of reactions for the thermal atomic layer deposition of HfN on itself. The slab was cut from the crystal at rev-vdW-DF2's lattice (a = 4.529 Å), and is 6.9 Å thick, with its lowest 50% of atoms held and Hf and N outermost. In rev-vdW-DF2 it had the lowest surface energy of 6 endings with the film's own formula, of 6 low-index faces that aren't polar, each in its smallest cell. In rev-vdW-DF2's tests of this slab with Cl, CO and an adatom, a finer k-mesh than the energies' moved an energy of adsorption by up to 0.02 eV (1.1%), a wider cell (where the site was the same) by 0.01 eV (0.6%), and more held layers by 0.07 eV (3.0%), where the percentages are of those energies' mean size. Its low work function can bring the program's warning of density in the vacuum, but 7.5 Å more vacuum moved the energies of NH₃, NH₂ and Br by at most 0.001 eV (0.1% of their binding). Vibrations are taken on a rigid slab, so by the reduced mass the stretch of a bond to one of its N, other than H's, can be a quarter or more too low.", "method": "Plane-wave PAW DFT. rev-vdW-DF2 made the structures and vibrations, from starts that learned potentials proposed, and r²SCAN+rVV10, optB88-vdW and RPBE are single points on those structures. optB88-vdW is close kin to rev-vdW-DF2, so their agreement shows little, and RPBE has no dispersion, so it binds large fragments too weakly. A star marks what is adsorbed. Each fragment is alone in its cell on a clean face, where a film that grows is crowded and rough. Energies are electronic, with no zero-point energy unless they say so. The slab is Hf40N40, with its lowest 40 atoms held, in a cell of 1.03 nm² by 25 Å, with a dipole correction. Its k-mesh is 2×2 shifted for structures and 3×3 for energies, which are extrapolated from a Gaussian smearing of 0.2 eV. Each energy had a search for lower electronic states. rev-vdW-DF2's also tested for a magnet, and the other methods have spin only where it found one. Free molecules and solids were relaxed in rev-vdW-DF2 too, in cells and meshes of their own, and each method has one cutoff for them and the slab. Atoms count as bonded within 1.22 times the sum of their covalent radii plus 0.1 Å, and hollows of different stacking aren't told apart. Wavenumbers are with the slab held still, so by the reduced mass the stretch of a bond to one of its atoms is too low, by up to about half where that atom is much the lighter.", "search": "The learned potential PET-MAD relaxed 112 starts, which were made by docking it at random sites. It then tried 96 changes to the lowest. Another learned potential relaxed 144 more starts. DFT relaxed 2 of the proposed structures.", "known_errors": ["Against 9 binding energies of H, O and small molecules on Ru, Rh and Ir, derived from measurements, the mean absolute error was 0.33 eV (29% of the mean size) in rev-vdW-DF2, 0.49 (43%) in r²SCAN+rVV10, 0.33 (29%) in optB88-vdW and 0.29 (25%) in RPBE. In rev-vdW-DF2, all of them were too strong. RPBE's error is mostly that of NH₃ and two alkanes, which it binds too weakly or not at all. In rev-vdW-DF2, 7 differences between them of over 0.2 eV (0.61 on average) were 25% off, and 100% had the right sign. So rev-vdW-DF2 missed our pass mark (0.2 eV and 25%, with differences under 50% off and 85% right in sign). Trends between faces are barely tested. No measured case had a halogen, a precursor or a large ligand, or was on Mo or a compound.", "In all 26 whole reactions that were checked against tabulated enthalpies (of metal halides, carbonyls and RuO₄), all four methods put the way from the gaseous precursor to the film too far uphill, by a mean 1.6 to 1.9 eV a molecule (47% to 57% of the mean size). Their spread doesn't show this error, and how it's shared among the steps is unknown.", "A random 75 early fragments were searched again, about three times as hard and from another seed. In rev-vdW-DF2 that found a state over 0.1 eV lower (3% of a mean formation energy) in 6 of them, by at most 0.8 eV. The larger ones among them had had about 50 to 65 starts on PET-MAD, where later ones have 112."], "first_starts_that_became_something_else_on_PET-MAD": {"HfNBr4* + H*": 39, "Hf(NH)Br4*": 19, "HfNBr3* + HBr*": 7, "Hf(NH)Br3* + Br*": 5, "others": 9}, "formation_energy_eV": {"reaction": "Hf(solid) + 4 HBr(g) + NH3(g) → Hf(HBr)NBr3* + 3 H2(g)", "rev-vdW-DF2": -8.83, "r²SCAN+rVV10": -9.92, "optB88-vdW": -9.45, "RPBE": -6.9, "range": "3.02 eV, 34% of their mean size (1.09 eV without RPBE)", "signs": "agree"}, "in_rev-vdW-DF2": {"bonded": "Hf to 4 Hf and 1 N; Br to 1 Hf (×3); N to 1 Hf", "bonds_to_the_slab_Å": {"Hf1–N(s)": [2.2], "Hf1–Hf(s)": [3.02, 3.32, 3.32, 3.46], "Br4–Hf(s)": [2.77], "Br5–Hf(s)": [2.75], "Br6–Hf(s)": [2.75], "N7–Hf(s)": [1.98]}, "own_bonds_Å": {"Hf1–Br2": 2.97, "Br2–H3": 1.44, "Hf1–Br4": 2.91, "Hf1–Br5": 2.7, "Hf1–Br6": 2.7, "Hf1–N7": 1.89}, "bader_charge_e": -1.4, "bader_charges_e": {"Hf1": 1.98, "Br2": -0.11, "H3": 0.15, "Br4": -0.71, "Br5": -0.66, "Br6": -0.66, "N7": -1.4}, "work_function_eV": {"clean": 2.87, "with_it": 3.44}, "d_band_centre_of_the_bonded_atoms_when_clean_eV": 1.44, "largest_move_of_a_slab_atom_Å": 0.37, "wavenumbers_cm-1": "16 38 44 57 64 75 78 95 112 128 130 132 137 143 174 180 240 335 619 752 2463", "poses_and_their_eV_above_it_on_the_structures_mesh": [["Hf to 4 Hf and 1 N; Br to 1 Hf (×3); N to 1 Hf", 0.0], ["Hf to 4 Hf and 1 N; Br to 1 Hf (×3); N to 1 Hf", 0.66]], "structure_Å": "Hf1 0.00 0.00 2.32; Br2 -0.07 -0.15 5.29; H3 0.56 1.13 5.50; Br4 1.29 2.58 2.71; Br5 -2.28 1.39 2.69; Br6 2.49 -0.98 2.69; N7 -0.84 -1.68 2.17; Hf(s) 2.18 -0.85 -0.04; Hf(s) -0.96 -1.93 0.22; Hf(s) 1.14 2.27 -0.03; Hf(s) -1.99 1.23 -0.04; N(s) 0.10 0.19 0.13"}, "run_times": ["a search for a fragment's poses with the learned potential PET-MAD (87 atoms): 749 s on 16 vCPUs (AMD EPYC).", "relaxations with a learned potential, and not DFT (87 atoms): 25 s on one shared H100.", "rev-vdW-DF2 relaxation of a slab, 3 runs (80 to 87 atoms): 41 to 448 s each on 16 vCPUs (AMD EPYC).", "rev-vdW-DF2 single point on a slab, with a search for lower electronic states, 3 runs (80 to 87 atoms): 50 to 641 s each on 16 vCPUs (AMD EPYC, Intel Xeon).", "r²SCAN+rVV10 single point on a slab, with a search for lower electronic states, 2 runs (80 to 87 atoms): 185 to 223 s each on 16 vCPUs (AMD EPYC).", "optB88-vdW single point on a slab, with a search for lower electronic states, 2 runs (80 to 87 atoms): 68 to 165 s each on 16 vCPUs (AMD EPYC, Intel Xeon).", "RPBE single point on a slab, with a search for lower electronic states, 2 runs (80 to 87 atoms): 60 to 150 s each on 16 vCPUs (AMD EPYC, Intel Xeon).", "rev-vdW-DF2 force constants of an adsorbate by finite differences in the DFT code, 2 runs (87 atoms): 767 to 856 s each on 16 vCPUs (AMD EPYC, Intel Xeon)."]}